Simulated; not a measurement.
{"series": "A free film of a compound in the phase wurtzite (P6₃mc) with (10-10) faces, 6 layers of cations thick, in a 2×1 cell, at its crystal's own lattice, bare", "what_changes": "the compound", "about": "These values are gathered from the members' own records, and the series may have further members that aren't given here. A pair of members is compared in the methods that have both. The methods disagree on it if two put it in opposite orders, each by more than any stated margin, and it's otherwise too close to tell if one is within that margin. Signs are counted likewise. A percentage is null where the mean size is within the margin. Agreement between methods doesn't show that they're right.", "quantities": [{"quantity": "the mean surface energy of its two faces, in J/m²", "methods_and_checks": ["Single points, in VASP unless another code is named, on r²SCAN+rVV10 structures that the learned potential PET-MAD searched, at 0 K with static nuclei. One-shot HSE06 is HSE06's energy and levels on r²SCAN+rVV10's orbitals, without self-consistency. r²SCAN+rVV10's bare surface energies, as means over Wulff shapes, against 17 measured on oxides, nearly all by calorimetry on powders: 28% off on average (our mark is 25%), and 7 are too large in size; the changes between them are 79% off (mark 50%), and 37 of 49 go the right way. This missed our marks. The measurements disagree too: monoclinic ZrO2 has 3.45 J/m² by its heat of solution (Radha et al., 2009), and 1.93 by that of adsorbing water (Drazin and Castro, 2015). r²SCAN+rVV10's shifts of the outer atoms, against 18 from diffraction on TiO2, Al2O3, MgO and ZnO: 64% off on average (our mark is 40%), and 12 are too large in size; 16 of 18 have the right sign. This missed our marks. A search with twice the effort, from another seed, found a lower form, by over 0.02 J/m², in 0 of 40 bare films that keep their phase. The largest gain was 0.00 J/m², or 0% of their mean surface energy. The records give the forms so found, but a film with no such start may have missed as much."], "members": [{"member": "GaN", "r²SCAN+rVV10": 2.095, "r²SCAN": 1.875, "PBEsol": 1.771, "LDA": 1.915, "one-shot HSE06": 1.791}, {"member": "ZnO", "r²SCAN+rVV10": 1.293, "r²SCAN": 1.118, "PBEsol": 1.0, "LDA": 1.133, "one-shot HSE06": 1.009}], "agreement": {"margin": 0.02, "all methods": {"on_each_member's_sign": {"agree": 2, "disagree": 0}, "on_each_pair's_order": {"agree": 1, "disagree": 0}}, "r²SCAN against r²SCAN+rVV10": {"on_each_member's_sign": {"agree": 2, "disagree": 0}, "on_each_pair's_order": {"agree": 1, "disagree": 0}, "mean_difference": -0.198, "mean_absolute_difference_as_percent_of_the_mean_size": 11.7, "mean_absolute_difference_in_changes_between_members_as_percent_of_their_mean_size": 5.6}, "PBEsol against r²SCAN+rVV10": {"on_each_member's_sign": {"agree": 2, "disagree": 0}, "on_each_pair's_order": {"agree": 1, "disagree": 0}, "mean_difference": -0.309, "mean_absolute_difference_as_percent_of_the_mean_size": 18.2, "mean_absolute_difference_in_changes_between_members_as_percent_of_their_mean_size": 3.9}, "LDA against r²SCAN+rVV10": {"on_each_member's_sign": {"agree": 2, "disagree": 0}, "on_each_pair's_order": {"agree": 1, "disagree": 0}, "mean_difference": -0.17, "mean_absolute_difference_as_percent_of_the_mean_size": 10.0, "mean_absolute_difference_in_changes_between_members_as_percent_of_their_mean_size": 2.5}, "one-shot HSE06 against r²SCAN+rVV10": {"on_each_member's_sign": {"agree": 2, "disagree": 0}, "on_each_pair's_order": {"agree": 1, "disagree": 0}, "mean_difference": -0.294, "mean_absolute_difference_as_percent_of_the_mean_size": 17.4, "mean_absolute_difference_in_changes_between_members_as_percent_of_their_mean_size": 2.5}}}, {"quantity": "the film's energy over the compound's usual crystal, in meV per cation", "methods_and_checks": ["Single points, in VASP unless another code is named, on r²SCAN+rVV10 structures that the learned potential PET-MAD searched, at 0 K with static nuclei. One-shot HSE06 is HSE06's energy and levels on r²SCAN+rVV10's orbitals, without self-consistency. r²SCAN+rVV10's bare surface energies, as means over Wulff shapes, against 17 measured on oxides, nearly all by calorimetry on powders: 28% off on average (our mark is 25%), and 7 are too large in size; the changes between them are 79% off (mark 50%), and 37 of 49 go the right way. This missed our marks. The measurements disagree too: monoclinic ZrO2 has 3.45 J/m² by its heat of solution (Radha et al., 2009), and 1.93 by that of adsorbing water (Drazin and Castro, 2015). r²SCAN+rVV10's shifts of the outer atoms, against 18 from diffraction on TiO2, Al2O3, MgO and ZnO: 64% off on average (our mark is 40%), and 12 are too large in size; 16 of 18 have the right sign. This missed our marks. A search with twice the effort, from another seed, found a lower form, by over 0.02 J/m², in 0 of 40 bare films that keep their phase. The largest gain was 0.00 J/m², or 0% of their mean surface energy. The records give the forms so found, but a film with no such start may have missed as much."], "members": [{"member": "GaN", "r²SCAN+rVV10": 360.1, "r²SCAN": 322.3, "PBEsol": 304.4, "LDA": 329.2, "one-shot HSE06": 307.9}, {"member": "ZnO", "r²SCAN+rVV10": 225.9, "r²SCAN": 195.3, "PBEsol": 174.7, "LDA": 198.1, "one-shot HSE06": 176.3}], "agreement": {"margin": 3.0, "all methods": {"on_each_member's_sign": {"agree": 2, "disagree": 0}, "on_each_pair's_order": {"agree": 1, "disagree": 0}}, "r²SCAN against r²SCAN+rVV10": {"on_each_member's_sign": {"agree": 2, "disagree": 0}, "on_each_pair's_order": {"agree": 1, "disagree": 0}, "mean_difference": -34.2, "mean_absolute_difference_as_percent_of_the_mean_size": 11.7, "mean_absolute_difference_in_changes_between_members_as_percent_of_their_mean_size": 5.4}, "PBEsol against r²SCAN+rVV10": {"on_each_member's_sign": {"agree": 2, "disagree": 0}, "on_each_pair's_order": {"agree": 1, "disagree": 0}, "mean_difference": -53.5, "mean_absolute_difference_as_percent_of_the_mean_size": 18.2, "mean_absolute_difference_in_changes_between_members_as_percent_of_their_mean_size": 3.4}, "LDA against r²SCAN+rVV10": {"on_each_member's_sign": {"agree": 2, "disagree": 0}, "on_each_pair's_order": {"agree": 1, "disagree": 0}, "mean_difference": -29.4, "mean_absolute_difference_as_percent_of_the_mean_size": 10.0, "mean_absolute_difference_in_changes_between_members_as_percent_of_their_mean_size": 2.3}, "one-shot HSE06 against r²SCAN+rVV10": {"on_each_member's_sign": {"agree": 2, "disagree": 0}, "on_each_pair's_order": {"agree": 1, "disagree": 0}, "mean_difference": -50.9, "mean_absolute_difference_as_percent_of_the_mean_size": 17.4, "mean_absolute_difference_in_changes_between_members_as_percent_of_their_mean_size": 1.9}}}, {"quantity": "the film's gap, in eV", "methods_and_checks": ["Single points, in VASP unless another code is named, on r²SCAN+rVV10 structures that the learned potential PET-MAD searched, at 0 K with static nuclei. One-shot HSE06 is HSE06's energy and levels on r²SCAN+rVV10's orbitals, without self-consistency. The crystals' ionisation energies in HSE06, one-shot or self-consistent, against 9 from photoemission on oxides and GaN: 7% off on average (our mark is 10%), and 3 are too large in size; the changes between them are 71% off (mark 50%), and 24 of 27 go the right way. This missed our marks. A search with twice the effort, from another seed, found a lower form, by over 0.02 J/m², in 0 of 40 bare films that keep their phase. The largest gain was 0.00 J/m², or 0% of their mean surface energy. The records give the forms so found, but a film with no such start may have missed as much. One-shot gaps are wider than self-consistent ones by 10% in TiO2, 32% in CeO2, and within 5% of them in our other compounds that had both."], "members": [{"member": "GaN", "r²SCAN+rVV10": 1.97, "one-shot HSE06": 2.87}, {"member": "ZnO", "r²SCAN+rVV10": 1.11, "one-shot HSE06": 2.46}], "agreement": {"margin": 0.05, "one-shot HSE06 against r²SCAN+rVV10": {"on_each_member's_sign": {"agree": 2, "disagree": 0}, "on_each_pair's_order": {"agree": 1, "disagree": 0}, "mean_difference": 1.12, "mean_absolute_difference_as_percent_of_the_mean_size": 73.1, "mean_absolute_difference_in_changes_between_members_as_percent_of_their_mean_size": 52.3}}}, {"quantity": "the crystal's ionisation energy through the film's faces, as their mean, in eV", "methods_and_checks": ["Single points, in VASP unless another code is named, on r²SCAN+rVV10 structures that the learned potential PET-MAD searched, at 0 K with static nuclei. One-shot HSE06 is HSE06's energy and levels on r²SCAN+rVV10's orbitals, without self-consistency. The crystals' ionisation energies in HSE06, one-shot or self-consistent, against 9 from photoemission on oxides and GaN: 7% off on average (our mark is 10%), and 3 are too large in size; the changes between them are 71% off (mark 50%), and 24 of 27 go the right way. This missed our marks. A search with twice the effort, from another seed, found a lower form, by over 0.02 J/m², in 0 of 40 bare films that keep their phase. The largest gain was 0.00 J/m², or 0% of their mean surface energy. The records give the forms so found, but a film with no such start may have missed as much. One-shot gaps are wider than self-consistent ones by 10% in TiO2, 32% in CeO2, and within 5% of them in our other compounds that had both."], "members": [{"member": "GaN", "r²SCAN+rVV10": 6.05, "one-shot HSE06": 6.6}, {"member": "ZnO", "r²SCAN+rVV10": 6.25, "one-shot HSE06": 7.31}], "agreement": {"margin": 0.05, "one-shot HSE06 against r²SCAN+rVV10": {"on_each_member's_sign": {"agree": 2, "disagree": 0}, "on_each_pair's_order": {"agree": 1, "disagree": 0}, "mean_difference": 0.805, "mean_absolute_difference_as_percent_of_the_mean_size": 13.1, "mean_absolute_difference_in_changes_between_members_as_percent_of_their_mean_size": 255.0}}}, {"quantity": "the mean surface stress, in N/m", "methods_and_checks": ["Single points, in VASP unless another code is named, on r²SCAN+rVV10 structures that the learned potential PET-MAD searched, at 0 K with static nuclei. One-shot HSE06 is HSE06's energy and levels on r²SCAN+rVV10's orbitals, without self-consistency. It hasn't been checked against measurements. A search with twice the effort, from another seed, found a lower form, by over 0.02 J/m², in 0 of 40 bare films that keep their phase. The largest gain was 0.00 J/m², or 0% of their mean surface energy. The records give the forms so found, but a film with no such start may have missed as much."], "members": [{"member": "GaN", "r²SCAN+rVV10": -1.55}, {"member": "ZnO", "r²SCAN+rVV10": -1.38}]}, {"quantity": "the polar shift in the film's middle, as a percentage of the crystal's", "methods_and_checks": ["Single points, in VASP unless another code is named, on r²SCAN+rVV10 structures that the learned potential PET-MAD searched, at 0 K with static nuclei. One-shot HSE06 is HSE06's energy and levels on r²SCAN+rVV10's orbitals, without self-consistency. It hasn't been checked against measurements. A search with twice the effort, from another seed, found a lower form, by over 0.02 J/m², in 0 of 40 bare films that keep their phase. The largest gain was 0.00 J/m², or 0% of their mean surface energy. The records give the forms so found, but a film with no such start may have missed as much."], "members": [{"member": "GaN", "r²SCAN+rVV10": 100.0}, {"member": "ZnO", "r²SCAN+rVV10": 101.0}]}]}